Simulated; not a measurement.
{"formula": "HgCdS2", "space_group": "Pmn2_1", "property": "point defect", "of": {"defect": "interstitial H"}, "method": {"name": "HSE06 supercell at one k-point, with the atoms held where r²SCAN+rVV10 left them after a search in PBEsol, and corrected for its size", "program": "VASP 6.6.1, with our DFT code for the band gap and the permittivities, and pydefect 0.10.1 for the correction", "known_error": "Hydrogen's levels were 0.09 eV from measured ones on average in eight semiconductors."}, "notes": ["Charges from +1 to −1 were calculated, in a supercell of 48 atoms whose images lie 9.9 Å apart. There, at one mean-value k-point, away from Γ, VASP relaxed twelve defect structures with PBEsol, and then, with r²SCAN+rVV10, the best at each charge that the defect held. A relaxation stops, often at its first step in the second functional, once it is predicted to gain under 4 meV more in the first or 8 meV in the second, and that gain is counted. One that runs out of steps may have up to 50 meV left. The size correction (after Kumagai and Oba) uses a static permittivity of 12.4 to 14.1 by axis.", "Only its likeliest places were calculated, so a lower one may have been missed. Only the nearest neighbours are listed, so longer bonds may be left out.", "A shallow level's depth isn't the hybrid's own, since the model takes its mass and permittivity from the study in r²SCAN.", "The remaining notes are on the crystal's structure and ground state.", "Without spin–orbit coupling, a narrow gap in r²SCAN+rVV10 of a compound of Sb, Te, Hg or Tl can be too wide as well as too narrow."], "caution": "Some of these results are doubtful; see the notes after them.", "values": {"host_band_gap_eV": 1.24, "stable_charges": [1, 0], "transition_levels": [{"charges": "+1/0", "above_valence_band_eV": 1.24, "below_conduction_band_eV": 0.0, "kind": "shallow donor"}]}, "structure": {"cell": {"a": 4.162, "b": 7.18, "c": 6.78}, "sites": [["Hg", "2a", 0, 0.0849, 0], ["Cd", "2a", 0, 0.4174, 0.4981], ["S", "2a", 0, 0.0846, 0.6222], ["S", "2a", 0, 0.4207, 0.1242]], "relaxed_in": "r²SCAN+rVV10", "starting_structure": "a calculated one from the Alexandria database"}, "ground_state": {"method": "r²SCAN+rVV10", "program": "our DFT code", "energy_above_hull_meV_per_atom": 25, "magnetic_order": "none"}, "notes_on_the_results": {"notes": ["VASP then ran HSE06 on two of the defect's structures and on the perfect cell, with the atoms held. Those are the states that were stable in r²SCAN or might become so, and the hybrid hasn't tested any other charge. The valence-band top is the perfect cell's highest level, moved by r²SCAN's step from its k-point to the true top, and the gap of 1.2 eV is HSE06's by our DFT code. These values leave out spin–orbit coupling, which narrows the ground state's gap by 0.02 eV.", "As the Fermi level rises through the gap, the defect's charge goes from +1 to 0. (+1/0) is shallow: no deeper state of its electron was found, and a hydrogen-like model with a calculated band mass of 0.11 free-electron masses binds it by under 0.01 eV. No negative state was found to be stable in the gap.", "Counting from the valence-band top, the study from r²SCAN+rVV10's energies, in the same gap, has (+1/0) shallow, under 0.01 eV from the conduction-band bottom by a hydrogen-like model.", "At a charge of +1, it has 1 S at 1.35 Å.", "In HSE06 some of the charge is in a band at a charge of 0, so that state is left out.", "These further numbers aren't settled. A state at a charge of 0 isn't counted, since some of the charge is in a band. If it is counted, then by HSE06's own states, at +1 and 0, (+1/0) lies 0.81 eV inside the conduction band. The energy of so spread an electron depends on the cell. At its one k-point, the perfect crystal's lowest empty level lies 1.06 eV above the conduction-band bottom, and the electron gains up to 0.11 eV by exchange with itself."]}, "run_times": {"this_property": ["Our DFT code, r²SCAN single point, 2 runs (8 atoms): 9 s (54 k-points) and 19 s (180 k-points) on 4 vCPUs (AMD EPYC).", "Our DFT code, r²SCAN single point with band energies (8 atoms, 128 k-points, bands at 142 k-points): 17 s on 16 vCPUs (AMD EPYC).", "Our DFT code, r²SCAN single point with band energies, 2 runs (8 atoms, bands at 4 k-points): 15 s (108 k-points) and 17 s (128 k-points) on 4 vCPUs (AMD EPYC).", "Our DFT code, HSE06 single point (8 atoms, 108 k-points): 58 s on 16 vCPUs (AMD EPYC).", "Our DFT code, r²SCAN DFPT Γ-point phonons, permittivity and Born charges with their ground state (8 atoms, 180 k-points, further k-points of its own for the field's response): 65 s on 16 vCPUs (AMD EPYC).", "pydefect, finite-size charge corrections, 13 runs: 2 to 3 s each on 4 vCPUs (AMD EPYC), summing to 28 s.", "Its runs, timed or not, include those on the perfect crystal, and the semilocal search for the defect's structures."]}}